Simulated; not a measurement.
{"material": "amorphous SiO₂/largely crystalline HfO₂ with an oxide layer of 75% Th and 25% Mo", "family": "dipole layers between amorphous silica and largely crystalline hafnia", "design": {"dopant": "Mo", "codopant": "Th", "share": 75}, "added_cations_1e14_per_cm2": {"Mo": 1.81, "Th": 5.44}, "method": "Learned potentials made this structure. NEP89 quenched the two films, and PET-MAD relaxed them, and then, with every mass set to 25 u, melted the middle of the stack at 5000 K, held it at 3200 K for 4.5 ps, cooled it to 1400 K in 9 ps and then to 100 K, and relaxed it. r²SCAN at 500 eV (PAW, Γ point, dipole correction) then relaxed it for up to 12 steps, towards 0.12 eV/Å. Atoms tagged 0 stayed where the potentials put them, and those tagged 2 moved as one body. The undoped stacks' and crystalline oxides' values were calculated beforehand in the DFT code, with the same PAW files. A threshold shift is the vacuum step of a blank, which is the same stack with a layer of HfO₂, less this stack's.", "check_against_measurements": "This method missed its check: for six elements, differences between mean shifts were 0.32 V off, where 0.25 was allowed and predicting no change gives 0.44. That supports a large change's direction, and not its size. The other quantities are unchecked. No measured shift was compared for Mo. No measured shift was compared for Th.", "limits": "There is no silicon channel, gate metal or fixed charge, and the layer was put at the interface by hand. The potentials have no explicit long-range electrostatics. PET-MAD's energies favour large dipoles more than r²SCAN's do, so it probably exaggerates differences between layers. The slab's free faces can set its gap. The melt's height is fixed by an assumed volume for each oxide, which the added thickness mostly repeats.", "note": "This is one small glass. Its step scatters from glass to glass by 0.6 to 1.2 V, depending on the layer, so only the mean of many is a prediction. A state's shares are as the DFT code divides it among the atoms, and another division would give other shares.", "zero_of_the_shifts": "The blank only adds HfO₂ to HfO₂, which should shift nothing, yet its vacuum step lies 0.26 ± 0.05 V from that of the stack with no layer, for an unknown cause. So the zero of these shifts is unsure by about that much, and those from the blank were mostly more negative than the measured ones.", "threshold_shift_of_all_cells_V": {"mean": -0.302, "standard_error": 0.068, "cells": 125, "mean_from_the_stack_with_no_layer": -0.033}, "r2SCAN": {"vacuum_step_hafnia_less_silica_eV": -0.634, "slab_gap_eV": 2.737, "highest_filled_state_shares": {"O": 0.95, "Si": 0.01, "Hf": 0.03, "Th": 0.01, "Mo": 0.0}, "lowest_empty_state_shares": {"O": 0.38, "Si": 0.01, "Hf": 0.0, "Th": 0.03, "Mo": 0.58}, "threshold_shift_V": -0.468, "largest_force_left_eV_per_angstrom": 0.051, "dopants": {"Mo": {"effective_coordination_number": 3.84, "oxygen_bond_angstrom": 1.787, "share_of_its_oxygens_on_Si": 0.22, "share_of_its_oxygens_on_Hf": 0.22}, "Th": {"effective_coordination_number": 5.23, "oxygen_bond_angstrom": 2.331, "share_of_its_oxygens_on_Si": 0.43, "share_of_its_oxygens_on_Hf": 0.47}}, "Si_O_Si_bridges": 40, "oxygens_on_one_Si": 16, "O_O_bonds": 0}, "structure_from_the_learned_potentials": {"cell_angstrom": [10.5, 10.5, 30.0], "elements": "O Si O Si O O Si Si O Si O Si O O O O Si O O O O Si Si O O O Si O O O O O Si O O O O Si O O O O Si O O Si Si Si O O O Si O O Si O O O O O O Si Si O O O O O Si Si Si Si O O O O O Hf O Hf O Hf O O O O Hf O O O Hf O O O Hf Hf O O O O O Hf O O O Hf O O O O O Hf Hf Hf Hf Hf Hf O O Hf O O O O Hf Hf O Hf O O Hf O Hf O O O O Hf Hf Hf O O O O O O O O Th Th O Mo O Th O O O O Mo Th O O O O Th O O O Th O", "tags": "11000111100000111010100001100110101010001001010000001100100111111111110012121112111122121221121111122122122212211212212221221212222211112212121111111111111111111111111111", "positions_angstrom": [[1.076, 2.793, 13.943], [7.387, 3.069, 11.122], [5.775, 4.204, 5.494], [0.482, 7.724, 6.138], [7.397, 4.171, 7.504], [3.004, 3.937, 9.928], [6.601, 0.316, 11.149], [4.924, 2.271, 12.346], [5.977, 3.516, 11.871], [7.151, 4.893, 6.058], [1.87, 5.605, 8.373], [2.647, 4.184, 8.384], [4.549, 8.046, 6.396], [10.038, 4.964, 7.369], [7.008, 2.79, 9.582], [5.834, 6.304, 11.206], [5.63, 7.164, 9.864], [0.224, 9.252, 5.593], [7.22, 7.851, 9.898], [6.677, 8.81, 7.508], [5.124, 1.05, 11.258], [1.114, 0.074, 6.046], [10.056, 5.0, 5.738], [2.691, 8.866, 8.299], [0.391, 0.531, 7.414], [0.875, 4.072, 11.454], [2.252, 3.242, 11.168], [0.072, 7.45, 7.713], [1.223, 1.496, 5.265], [10.065, 5.696, 9.783], [0.744, 8.355, 13.305], [8.544, 4.627, 5.234], [2.724, 8.544, 9.881], [0.797, 4.043, 5.258], [3.481, 3.121, 12.289], [3.434, 2.932, 5.549], [6.876, 10.361, 9.63], [5.918, 7.465, 7.027], [4.088, 4.281, 7.648], [10.306, 6.548, 5.256], [5.797, 7.544, 13.783], [8.363, 1.619, 7.599], [0.286, 5.98, 8.394], [1.904, 1.785, 10.655], [2.669, 10.062, 6.099], [7.951, 4.355, 14.796], [9.507, 0.617, 8.222], [7.537, 9.067, 8.854], [5.611, 6.534, 8.319], [2.092, 7.518, 6.086], [8.942, 9.605, 8.326], [4.738, 3.371, 6.452], [7.636, 1.535, 11.68], [10.089, 0.878, 9.753], [7.131, 2.637, 7.989], [1.788, 3.089, 7.511], [8.658, 4.041, 11.283], [5.706, 2.26, 7.222], [6.842, 6.506, 6.09], [7.319, 5.409, 13.614], [4.354, 8.195, 10.086], [0.856, 0.569, 10.766], [6.511, 8.182, 15.118], [6.781, 4.242, 15.911], [6.937, 8.495, 18.155], [1.896, 7.3, 10.597], [6.982, 9.684, 12.23], [1.855, 9.793, 10.498], [6.4, 6.998, 17.818], [10.019, 4.953, 11.223], [1.808, 2.898, 5.874], [3.081, 8.616, 6.734], [9.747, 0.185, 14.631], [2.0, 8.966, 24.762], [9.256, 2.618, 20.444], [5.5, 8.964, 24.758], [7.291, 5.891, 18.632], [10.201, 7.513, 20.87], [4.949, 9.75, 18.872], [3.751, 2.566, 24.324], [2.001, 4.954, 21.07], [6.729, 9.201, 20.132], [2.742, 7.748, 19.7], [4.044, 5.02, 15.088], [3.753, 4.036, 22.934], [7.252, 4.035, 22.943], [7.448, 1.685, 20.662], [2.009, 6.523, 24.707], [7.998, 8.458, 14.472], [0.25, 4.039, 22.946], [7.249, 2.562, 24.329], [1.653, 6.494, 16.711], [7.968, 0.544, 16.492], [8.999, 6.522, 24.714], [9.858, 10.483, 16.744], [0.129, 0.774, 20.49], [2.128, 9.516, 17.772], [5.76, 0.074, 21.197], [7.348, 0.444, 19.078], [2.003, 3.715, 24.754], [7.254, 1.31, 22.743], [6.141, 0.109, 17.44], [3.758, 6.564, 22.748], [0.242, 1.313, 22.748], [9.411, 4.893, 15.265], [5.503, 5.153, 23.231], [0.248, 9.284, 22.949], [7.253, 6.562, 22.752], [5.868, 2.713, 20.193], [3.748, 9.284, 22.942], [8.998, 3.713, 24.762], [0.232, 4.254, 20.065], [3.989, 6.221, 20.007], [3.751, 7.815, 24.335], [3.07, 9.797, 19.429], [0.25, 7.818, 24.342], [9.0, 5.154, 23.238], [2.043, 0.118, 21.083], [5.501, 1.27, 24.694], [7.25, 7.814, 24.338], [3.749, 1.309, 22.743], [8.852, 0.027, 21.167], [7.252, 9.282, 22.944], [5.501, 6.52, 24.708], [1.09, 7.822, 18.048], [0.248, 2.566, 24.332], [5.404, 1.827, 16.993], [5.501, 10.398, 23.225], [0.252, 6.565, 22.757], [8.998, 8.965, 24.766], [1.998, 10.401, 23.231], [5.497, 3.712, 24.755], [7.203, 6.048, 20.608], [5.44, 5.124, 21.135], [0.887, 1.253, 16.13], [9.102, 5.33, 21.102], [1.998, 1.274, 24.699], [8.998, 10.402, 23.232], [1.585, 2.159, 17.891], [2.003, 5.155, 23.232], [1.328, 2.524, 20.135], [8.996, 1.271, 24.705], [8.277, 7.85, 20.613], [8.148, 2.847, 14.175], [5.408, 1.782, 13.772], [2.641, 3.298, 16.608], [6.489, 6.985, 16.193], [5.932, 9.614, 15.595], [4.79, 5.582, 13.261], [1.1, 4.742, 15.655], [5.667, 7.504, 20.455], [1.701, 7.184, 12.534], [10.479, 0.897, 18.482], [7.459, 0.789, 14.244], [3.384, 7.59, 12.791], [10.061, 8.604, 17.095], [3.189, 1.379, 18.866], [0.264, 0.612, 12.269], [0.882, 1.058, 14.068], [4.866, 3.97, 16.988], [4.873, 6.464, 18.133], [0.263, 6.375, 19.388], [0.482, 3.886, 18.094], [2.392, 0.322, 13.987], [3.711, 2.759, 20.654], [1.809, 5.636, 13.432], [3.723, 4.382, 19.094], [0.335, 9.074, 19.916], [7.866, 7.37, 12.567], [9.882, 6.226, 12.214]]}, "structure_after_r2SCAN": {"cell_angstrom": [10.5, 10.5, 30.0], "elements": "O Si O Si O O Si Si O Si O Si O O O O Si O O O O Si Si O O O Si O O O O O Si O O O O Si O O O O Si O O Si Si Si O O O Si O O Si O O O O O O Si Si O O O O O Si Si Si Si O O O O O Hf O Hf O Hf O O O O Hf O O O Hf O O O Hf Hf O O O O O Hf O O O Hf O O O O O Hf Hf Hf Hf Hf Hf O O Hf O O O O Hf Hf O Hf O O Hf O Hf O O O O Hf Hf Hf O O O O O O O O Th Th O Mo O Th O O O O Mo Th O O O O Th O O O Th O", "tags": "11000111100000111010100001100110101010001001010000001100100111111111110012121112111122121221121111122122122212211212212221221212222211112212121111111111111111111111111111", "positions_angstrom": [[1.038, 2.758, 13.947], [7.362, 3.024, 11.124], [5.775, 4.204, 5.494], [0.482, 7.724, 6.138], [7.397, 4.171, 7.504], [3.0, 3.937, 9.927], [6.576, 0.273, 11.144], [4.885, 2.215, 12.317], [5.94, 3.458, 11.849], [7.151, 4.893, 6.058], [1.87, 5.605, 8.373], [2.647, 4.184, 8.384], [4.549, 8.046, 6.396], [10.038, 4.964, 7.369], [6.992, 2.78, 9.573], [5.819, 6.279, 11.201], [5.629, 7.152, 9.87], [0.224, 9.252, 5.593], [7.223, 7.834, 9.879], [6.677, 8.81, 7.508], [5.096, 0.996, 11.23], [1.114, 0.074, 6.046], [10.056, 5.0, 5.738], [2.691, 8.866, 8.299], [0.391, 0.531, 7.414], [0.84, 4.001, 11.404], [2.232, 3.198, 11.136], [0.072, 7.45, 7.713], [1.223, 1.496, 5.265], [10.046, 5.666, 9.767], [0.726, 8.276, 13.299], [8.544, 4.627, 5.234], [2.722, 8.524, 9.882], [0.797, 4.043, 5.258], [3.442, 3.057, 12.266], [3.434, 2.932, 5.549], [6.859, 10.348, 9.617], [5.918, 7.465, 7.027], [4.088, 4.281, 7.648], [10.306, 6.548, 5.256], [5.736, 7.47, 13.782], [8.363, 1.619, 7.599], [0.286, 5.98, 8.394], [1.911, 1.757, 10.564], [2.669, 10.062, 6.099], [7.893, 4.264, 14.751], [9.507, 0.617, 8.222], [7.537, 9.067, 8.854], [5.611, 6.534, 8.319], [2.092, 7.518, 6.086], [8.942, 9.605, 8.326], [4.738, 3.371, 6.452], [7.615, 1.486, 11.651], [10.084, 0.863, 9.748], [7.131, 2.637, 7.989], [1.788, 3.089, 7.511], [8.634, 4.003, 11.259], [5.706, 2.26, 7.222], [6.842, 6.506, 6.09], [7.274, 5.33, 13.576], [4.359, 8.191, 10.076], [0.861, 0.552, 10.751], [6.452, 8.095, 15.116], [6.697, 4.13, 15.835], [6.853, 8.398, 18.162], [1.89, 7.27, 10.563], [6.95, 9.633, 12.21], [1.847, 9.764, 10.5], [6.307, 6.912, 17.804], [10.0, 4.905, 11.202], [1.808, 2.898, 5.874], [3.081, 8.616, 6.734], [9.689, 0.132, 14.597], [1.848, 8.864, 24.747], [9.121, 2.516, 20.41], [5.348, 8.862, 24.743], [7.164, 5.785, 18.624], [10.068, 7.408, 20.856], [4.837, 9.648, 18.817], [3.598, 2.465, 24.309], [1.856, 4.855, 21.051], [6.636, 9.112, 20.127], [2.614, 7.668, 19.651], [3.952, 4.956, 15.131], [3.601, 3.934, 22.918], [7.1, 3.933, 22.927], [7.314, 1.602, 20.643], [1.856, 6.422, 24.691], [7.935, 8.374, 14.468], [0.097, 3.937, 22.93], [7.097, 2.46, 24.313], [1.546, 6.435, 16.706], [7.893, 0.455, 16.476], [8.847, 6.42, 24.698], [9.784, 10.409, 16.721], [-0.013, 0.66, 20.468], [1.972, 9.473, 17.787], [5.603, -0.031, 21.172], [7.222, 0.356, 19.068], [1.851, 3.613, 24.739], [7.102, 1.208, 22.727], [6.043, 0.018, 17.426], [3.606, 6.463, 22.733], [0.09, 1.211, 22.732], [9.352, 4.787, 15.234], [5.35, 5.052, 23.215], [0.095, 9.183, 22.933], [7.101, 6.461, 22.736], [5.751, 2.622, 20.13], [3.596, 9.183, 22.926], [8.846, 3.612, 24.747], [0.092, 4.157, 20.024], [3.875, 6.151, 19.961], [3.599, 7.714, 24.32], [2.974, 9.721, 19.41], [0.098, 7.716, 24.326], [8.848, 5.053, 23.223], [1.9, 0.006, 21.059], [5.349, 1.169, 24.679], [7.098, 7.713, 24.323], [3.597, 1.208, 22.727], [8.689, -0.075, 21.144], [7.1, 9.18, 22.928], [5.349, 6.419, 24.692], [0.957, 7.743, 18.036], [0.096, 2.465, 24.317], [5.332, 1.721, 16.923], [5.349, 10.296, 23.21], [0.1, 6.464, 22.741], [8.846, 8.864, 24.751], [1.846, 10.3, 23.216], [5.345, 3.611, 24.74], [7.064, 5.948, 20.602], [5.286, 5.024, 21.117], [0.795, 1.219, 16.114], [8.956, 5.221, 21.081], [1.846, 1.173, 24.684], [8.846, 10.3, 23.216], [1.486, 2.074, 17.898], [1.851, 5.053, 23.217], [1.202, 2.434, 20.112], [8.844, 1.17, 24.69], [8.147, 7.736, 20.611], [8.096, 2.78, 14.083], [5.347, 1.725, 13.744], [2.572, 3.209, 16.625], [6.431, 6.891, 16.181], [5.853, 9.516, 15.585], [4.711, 5.52, 13.313], [1.062, 4.651, 15.643], [5.547, 7.414, 20.431], [1.683, 7.12, 12.511], [10.362, 0.817, 18.462], [7.391, 0.73, 14.26], [3.359, 7.552, 12.757], [9.938, 8.532, 17.069], [3.094, 1.3, 18.882], [0.281, 0.602, 12.251], [0.829, 1.021, 14.082], [4.783, 3.86, 16.991], [4.771, 6.402, 18.098], [0.13, 6.288, 19.368], [0.382, 3.798, 18.056], [2.336, 0.275, 14.054], [3.59, 2.696, 20.657], [1.847, 5.558, 13.387], [3.624, 4.296, 19.078], [0.156, 8.978, 19.911], [7.815, 7.288, 12.564], [9.897, 6.167, 12.202]]}, "run_times": ["melt and quench of 2 cells with the learned potential PET-MAD, 64 runs (170 atoms): 2,316 to 6,025 s each on 4 vCPUs (AMD EPYC, Intel Xeon).", "r²SCAN relaxation, 127 runs (170 atoms): 137 to 1,621 s each on 16 vCPUs (AMD EPYC, Intel Xeon).", "HSE06 single point, 4 runs (170 atoms): 528 to 2,302 s each on 16 vCPUs (AMD EPYC, Intel Xeon)."]}